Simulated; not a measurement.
{"formula": "TaFeSb", "space_group": "F-43m", "property": "shifts of the vibrations at Γ with pressure", "method": {"name": "harmonic modes at Γ, from force constants by perturbation theory in r²SCAN, in cells with 2% less and more volume, with the shape and atoms relaxed", "program": "The DFT code, with our own scripts for the modes and their slopes", "known_error": "In our tests on 14 insulators without moments, half of 62 measured slopes, all under 10 cm⁻¹ per GPa, were met within 0.4, and nine in ten within 1.1."}, "notes": ["A Grüneisen parameter is −d ln ν/d ln V, and a slope is that times the frequency over the bulk modulus, both at zero pressure and 0 K.", "Polar modes are taken at their transverse frequencies.", "In our tests, two codes' Grüneisen parameters differed by up to 0.15 for lines above 170 cm⁻¹, and mostly by up to 0.4 for those from 90 to 150, and none under 90 was compared.", "The values leave out spin–orbit coupling."], "caution": "The crystal's structure or ground state is in some doubt; see the notes after the results.", "structure": {"cell": {"a": 5.914}, "sites": [["Ta", "4a", 0, 0, 0], ["Fe", "4c", 0.25, 0.25, 0.25], ["Sb", "4b", 0.5, 0.5, 0.5]], "relaxed_in": "r²SCAN", "starting_structure": "a calculated one from the Alexandria database"}, "values": {"highest_mode_slope_cm-1_per_GPa": 2.6, "highest_mode_gruneisen_parameter": 1.8, "least_gruneisen_parameter_of_modes_from_50_cm-1": 1.8, "modes": [{"frequency_cm-1": 182, "symmetry": "T2", "allowed_in": "Raman and infrared", "gruneisen_parameter": 1.94, "slope_cm-1_per_GPa": 1.9, "kinetic_energy_and_motion": "Sb 51%, Ta 46%"}, {"frequency_cm-1": 276, "symmetry": "T2", "allowed_in": "Raman and infrared", "gruneisen_parameter": 1.8, "slope_cm-1_per_GPa": 2.6, "kinetic_energy_and_motion": "Fe 81%, Sb 15%; stretches Fe–Sb"}], "bulk_modulus_GPa": 190}, "ground_state": {"method": "r²SCAN", "program": "dft", "energy_above_hull_meV_per_atom": 0, "magnetic_order": "none"}, "notes_on_the_results": {"notes": ["A separate calculation of its harmonic spectrum, by frozen waves, found no imaginary mode at its own wavevectors.", "The remaining notes are on the crystal's structure and ground state.", "Without spin–orbit coupling, a narrow gap in r²SCAN of a compound of Sb, Te, Hg or Tl can be too wide as well as too narrow."]}, "run_times": {"this_property": ["r²SCAN relaxation in a fixed cell, 3 runs (3 atoms, 9×9×9 k-mesh, 1 step): 6 to 7 s each on 4 vCPUs (AMD EPYC), summing to 19 s.", "r²SCAN DFPT Γ-point phonons with their ground state, 3 runs (3 atoms, 7×7×7 k-mesh): 13 to 19 s each on 4 vCPUs (Intel Xeon), summing to 45 s.", "Together these used 4.3 vCPU-minutes."]}}